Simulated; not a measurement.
{"material": "amorphous Hf₀.₉Si₀.₁O₂ on Ga₂AsP", "family": "amorphous insulators on silicon, germanium and other cubic channels", "design": {"channel": "Ga2AsP", "host": "Hf", "guest": "Si", "share": 0.1, "nitrogen": 0}, "what": "one periodic stack of amorphous Hf₀.₉Si₀.₁O₂ and Ga₂AsP(001), with two interfaces", "formula": "Ga48Hf36As20O92P20Si4", "method": "A stack is periodic, with two abrupt interfaces on Ga₂AsP(001), and has no native oxide, interlayer, hydrogen or fixed charge. Both of the channel's faces end in Ga. The insulator has just enough extra anions to take the electrons of the faces' cut bonds. The channel is an unstrained, ordered cell of eight atoms, and not a random alloy. The insulator was melted and quenched between the faces by the learned potential PET-MAD, with every mass set to 25 u, under restraints that keep the channel whole, its back bonds free of anions, the anions apart and the film unpolarised. Then r²SCAN relaxed it for up to about eight steps at one k-point, with the channel's inner planes held, and lined up the two sides by the potentials at their atoms. The insulator's edges are medians over 6 cells of the glass alone, which PET-MAD quenched and r²SCAN relaxed. They are from PBE0 with 1/ε∞ of exact exchange, in one snapshot of PET-MAD's zero-point and 300 K vibrations. The channel's edges are HSE06's at r²SCAN's lattice, with the valence edge raised as spin–orbit coupling raises r²SCAN's. The code is our DFT code, but for the channel's lattice and spin–orbit shift and the glass's ε∞, which are VASP's.", "check_against_measurements": {"summary": "This method failed its check, against internal photoemission from one group on 12 channels and photoemission from seven groups on silicon. Between channels, a change in the insulator's conduction edge over the channel's valence edge was 0.68 eV off (root mean square), where 0.5 was allowed and predicting no change gives 0.70. A change of insulator was 0.69 eV off for electrons, against 0.64, and 0.87 for holes, against 0.92. Without silica, both were about twice as far off as predicting no change. Against internal photoemission, the conduction edges of insulators other than silica lay 0.5 eV too low on silicon, on average, and 0.5 eV too high on germanium. Barriers for holes were 0.7 eV too high on average, and Al₂O₃'s and HfO₂'s on silicon 0.9 to 2.3 eV too high. Nine of the alloy channels weren't compared, SiGe among them. The channel's gap, which the barrier for electrons subtracts, is unchecked, as are the density, the permittivity and the bonds.", "properties": {}}, "caveats": ["The potential feels no long-range field, and it sets where the ions near the interface end up, and so the interface's dipole. Melting eight pairs again in r²SCAN moved their mean barriers by up to 0.7 eV, and the standard errors leave that out.", "A stack has a gap if r²SCAN gives it over 0.3 eV at its one k-point. The others are averaged in, and the mean is unsound if they are the majority.", "By our own rule, a cell is partly crystallised if its cations' strongest Bragg peak is over half a perfect crystal's. Glassy ones have 0.15 to 0.4 of it, and some lie between.", "The hybrid's gaps of these glasses can miss those of real films by about 2 eV either way. Silica's is 9.9 eV against a measured 8.9 (Afanas'ev and Stesmans, 2000)."], "this_stack": {"electron_barrier_ev": 1.867, "hole_barrier_ev": 2.797, "r2scan_gap_at_one_k_point_ev": 2.123}, "mean_of_all_stacks": {"electron_barrier_ev": 1.843, "hole_barrier_ev": 2.821, "percent_with_a_gap": 100.0}, "partly_crystallised": false, "strongest_bragg_peak_of_the_cations": 0.388, "mean_atom_of_the_channel_faces": {"bonds_to_insulator_anions": 2.0, "bonds_to_insulator_cations": 0.0, "bonds_along_the_face": 0.0, "share_with_under_four_bonds": 0.0}, "largest_force_left_ev_angstrom": 0.101, "quench_ps": 13.8, "structure_from_learned_potential": {"lattice_angstrom": [[11.115, 0.0, 0.0], [0.0, 11.115, 0.0], [0.0, 0.0, 30.199]], "sites_fractional": [["Ga", 0.0091, 0.034, 0.4647], ["Ga", 0.2322, 0.2355, 0.4598], ["Ga", 0.0282, 0.5076, 0.4645], ["Ga", 0.2333, 0.7514, 0.4542], ["Ga", 0.5463, 0.0225, 0.4687], ["Ga", 0.738, 0.253, 0.4584], ["Ga", 0.5161, 0.509, 0.4605], ["Ga", 0.7332, 0.7446, 0.4634], ["P", 0.1215, 0.3705, 0.4144], ["As", 0.3838, 0.1191, 0.42], ["P", 0.1143, 0.8884, 0.4161], ["As", 0.3792, 0.6296, 0.4151], ["P", 0.6205, 0.3762, 0.4136], ["As", 0.8765, 0.135, 0.4131], ["P", 0.6323, 0.8831, 0.4167], ["As", 0.8797, 0.6251, 0.4205], ["Ga", 0.0051, 0.2533, 0.3665], ["Ga", 0.2497, 0.0021, 0.3701], ["Ga", 0.0009, 0.7505, 0.3699], ["Ga", 0.247, 0.5005, 0.3697], ["Ga", 0.4991, 0.2468, 0.3691], ["Ga", 0.7501, 0.0019, 0.3685], ["Ga", 0.5082, 0.7552, 0.3694], ["Ga", 0.7504, 0.5035, 0.3701], ["P", 0.125, 0.125, 0.3221], ["As", 0.375, 0.375, 0.3221], ["P", 0.125, 0.625, 0.3221], ["As", 0.375, 0.875, 0.3221], ["P", 0.625, 0.125, 0.3221], ["As", 0.875, 0.375, 0.3221], ["P", 0.625, 0.625, 0.3221], ["As", 0.875, 0.875, 0.3221], ["Ga", 0.0044, 0.0, 0.276], ["Ga", 0.2456, 0.25, 0.276], ["Ga", 0.0044, 0.5, 0.276], ["Ga", 0.2456, 0.75, 0.276], ["Ga", 0.5044, 0.0, 0.276], ["Ga", 0.7456, 0.25, 0.276], ["Ga", 0.5044, 0.5, 0.276], ["Ga", 0.7456, 0.75, 0.276], ["P", 0.125, 0.375, 0.23], ["As", 0.375, 0.125, 0.23], ["P", 0.125, 0.875, 0.23], ["As", 0.375, 0.625, 0.23], ["P", 0.625, 0.375, 0.23], ["As", 0.875, 0.125, 0.23], ["P", 0.625, 0.875, 0.23], ["As", 0.875, 0.625, 0.23], ["Ga", 0.0044, 0.25, 0.184], ["Ga", 0.2456, 0.0, 0.184], ["Ga", 0.0044, 0.75, 0.184], ["Ga", 0.2456, 0.5, 0.184], ["Ga", 0.5044, 0.25, 0.184], ["Ga", 0.7456, 0.0, 0.184], ["Ga", 0.5044, 0.75, 0.184], ["Ga", 0.7456, 0.5, 0.184], ["P", 0.125, 0.125, 0.138], ["As", 0.375, 0.375, 0.138], ["P", 0.125, 0.625, 0.138], ["As", 0.375, 0.875, 0.138], ["P", 0.625, 0.125, 0.138], ["As", 0.875, 0.375, 0.138], ["P", 0.625, 0.625, 0.138], ["As", 0.875, 0.875, 0.138], ["Ga", 0.0068, 0.9988, 0.0937], ["Ga", 0.2482, 0.2492, 0.0924], ["Ga", 0.0102, 0.4937, 0.0897], ["Ga", 0.2495, 0.7485, 0.0903], ["Ga", 0.5067, 0.9973, 0.0911], ["Ga", 0.748, 0.2505, 0.0907], ["Ga", 0.5047, 0.5017, 0.0919], ["Ga", 0.7527, 0.7433, 0.092], ["P", 0.1418, 0.3752, 0.0427], ["As", 0.3764, 0.1264, 0.0463], ["P", 0.1343, 0.8872, 0.0469], ["As", 0.3769, 0.6187, 0.0426], ["P", 0.6322, 0.3863, 0.0454], ["As", 0.88, 0.1204, 0.0472], ["P", 0.6355, 0.8722, 0.047], ["As", 0.8766, 0.6152, 0.043], ["Ga", 0.025, 0.2339, 0.0045], ["Ga", 0.2305, 0.0334, 0.9973], ["Ga", 0.0034, 0.7627, 0.0088], ["Ga", 0.2852, 0.4731, 0.9904], ["Ga", 0.5005, 0.2656, 0.0057], ["Ga", 0.7728, 0.978, 0.0014], ["Ga", 0.5237, 0.7383, 0.0035], ["Ga", 0.7288, 0.5175, 0.9918], ["O", 0.1559, 0.3427, 0.7571], ["O", 0.0601, 0.9321, 0.9144], ["Hf", 0.1389, 0.7647, 0.9092], ["O", 0.1677, 0.1007, 0.6468], ["Hf", 0.8026, 0.9474, 0.6537], ["Hf", 0.5141, 0.2442, 0.8225], ["O", 0.0035, 0.4738, 0.8979], ["O", 0.9543, 0.7761, 0.7795], ["O", 0.9867, 0.7398, 0.5353], ["O", 0.6501, 0.8884, 0.6858], ["Hf", 0.7904, 0.6291, 0.6337], ["Hf", 0.2582, 0.052, 0.7892], ["O", 0.8871, 0.5239, 0.7416], ["Hf", 0.888, 0.3462, 0.9131], ["Si", 0.0989, 0.3104, 0.8047], ["O", 0.4665, 0.9153, 0.8104], ["Hf", 0.2738, 0.7384, 0.7246], ["O", 0.5172, 0.964, 0.9011], ["O", 0.2526, 0.8608, 0.7749], ["Hf", 0.2663, 0.4459, 0.7206], ["O", 0.1496, 0.4166, 0.8365], ["O", 0.249, 0.5372, 0.5758], ["Hf", 0.7918, 0.1498, 0.548], ["O", 0.4052, 0.1488, 0.787], ["Si", 0.1487, 0.1867, 0.6918], ["O", 0.1581, 0.5896, 0.7404], ["O", 0.6772, 0.503, 0.6656], ["O", 0.2231, 0.2671, 0.5796], ["O", 0.7618, 0.3302, 0.7367], ["Hf", 0.116, 0.9076, 0.6473], ["Hf", 0.1131, 0.1268, 0.5642], ["O", 0.1645, 0.6437, 0.8603], ["O", 0.909, 0.0168, 0.5143], ["O", 0.5254, 0.7151, 0.8485], ["O", 0.099, 0.7619, 0.6901], ["O", 0.325, 0.8046, 0.8978], ["O", 0.4951, 0.2352, 0.8881], ["Si", 0.3982, 0.9088, 0.9274], ["Hf", 0.6536, 0.7501, 0.733], ["O", 0.8105, 0.7117, 0.6978], ["O", 0.8644, 0.1043, 0.7748], ["O", 0.4085, 0.3622, 0.9695], ["Hf", 0.6056, 0.4177, 0.7197], ["O", 0.4294, 0.4406, 0.7457], ["Hf", 0.8202, 0.4472, 0.7917], ["O", 0.2095, 0.7636, 0.598], ["O", 0.0496, 0.9645, 0.5862], ["O", 0.4702, 0.7749, 0.72], ["O", 0.9112, 0.3156, 0.9733], ["O", 0.8763, 0.7959, 0.6181], ["O", 0.9451, 0.3175, 0.8084], ["O", 0.7573, 0.4804, 0.9311], ["O", 0.4818, 0.518, 0.6005], ["O", 0.6539, 0.7071, 0.6044], ["O", 0.8169, 0.3077, 0.5078], ["Hf", 0.8804, 0.8656, 0.5555], ["Hf", 0.8596, 0.7244, 0.8311], ["Hf", 0.8853, 0.408, 0.5647], ["O", 0.7445, 0.5715, 0.8387], ["O", 0.5985, 0.17, 0.9731], ["O", 0.2839, 0.8842, 0.6818], ["Hf", 0.351, 0.7939, 0.8285], ["O", 0.1061, 0.7044, 0.9663], ["Hf", 0.8453, 0.1244, 0.8383], ["O", 0.8819, 0.8542, 0.9808], ["O", 0.5387, 0.319, 0.6727], ["O", 0.9592, 0.7401, 0.8866], ["O", 0.1296, 0.128, 0.4951], ["O", 0.255, 0.2903, 0.6788], ["O", 0.1161, 0.1305, 0.9697], ["Hf", 0.1507, 0.1036, 0.8948], ["O", 0.4386, 0.8474, 0.9721], ["O", 0.9639, 0.5655, 0.8208], ["Hf", 0.3577, 0.6496, 0.6141], ["O", 0.4741, 0.9507, 0.5147], ["O", 0.2945, 0.0398, 0.5798], ["O", 0.6635, 0.1281, 0.4939], ["O", 0.4501, 0.0797, 0.6605], ["O", 0.9232, 0.5167, 0.6152], ["Hf", 0.3509, 0.3969, 0.5528], ["O", 0.3189, 0.5942, 0.6773], ["Hf", 0.342, 0.1764, 0.6243], ["O", 0.9672, 0.9679, 0.6771], ["Hf", 0.138, 0.6635, 0.5431], ["O", 0.459, 0.2809, 0.5887], ["O", 0.7097, 0.8089, 0.7921], ["O", 0.1398, 0.1758, 0.8203], ["Si", 0.073, 0.5294, 0.8555], ["O", 0.9755, 0.1749, 0.8862], ["O", 0.4951, 0.4722, 0.519], ["Hf", 0.4934, 0.5347, 0.8105], ["O", 0.758, 0.0126, 0.9392], ["O", 0.6206, 0.64, 0.9667], ["O", 0.7787, 0.0048, 0.5897], ["O", 0.514, 0.5058, 0.8814], ["O", 0.2634, 0.5054, 0.9318], ["O", 0.1537, 0.616, 0.4775], ["Hf", 0.3606, 0.8798, 0.5541], ["O", 0.6507, 0.0832, 0.8387], ["Hf", 0.8619, 0.1895, 0.7184], ["Hf", 0.6183, 0.8924, 0.8428], ["O", 0.6194, 0.5825, 0.7565], ["O", 0.6253, 0.6258, 0.4801], ["O", 0.7423, 0.787, 0.5226], ["O", 0.431, 0.7045, 0.5502], ["O", 0.7341, 0.2734, 0.5912], ["O", 0.7634, 0.1104, 0.6761], ["O", 0.2348, 0.9838, 0.8508], ["O", 0.2476, 0.2468, 0.8999], ["O", 0.7536, 0.2449, 0.8831], ["Hf", 0.8829, 0.8914, 0.9147], ["O", 0.9592, 0.2247, 0.5697], ["O", 0.2357, 0.8081, 0.5126], ["O", 0.436, 0.8278, 0.6164], ["O", 0.622, 0.3789, 0.7975], ["O", 0.3008, 0.343, 0.4956], ["O", 0.3971, 0.383, 0.8307], ["Hf", 0.5956, 0.6288, 0.5487], ["O", 0.8482, 0.9497, 0.8514], ["O", 0.1793, 0.0992, 0.7326], ["O", 0.3617, 0.6478, 0.7889], ["O", 0.7288, 0.7804, 0.8863], ["O", 0.0059, 0.4889, 0.5251], ["O", 0.2938, 0.0071, 0.9397], ["Hf", 0.603, 0.3818, 0.6158], ["Hf", 0.3618, 0.3806, 0.9014], ["Hf", 0.6251, 0.1274, 0.913], ["O", 0.7215, 0.5008, 0.5727], ["Hf", 0.4663, 0.9094, 0.6717], ["O", 0.0155, 0.2418, 0.6922], ["Hf", 0.6483, 0.609, 0.8984], ["Hf", 0.9862, 0.6706, 0.7308]]}, "structure_after_r2scan": {"lattice_angstrom": [[11.115, 0.0, 0.0], [0.0, 11.115, 0.0], [0.0, 0.0, 30.199]], "sites_fractional": [["Ga", 0.01, 0.0309, 0.4618], ["Ga", 0.2316, 0.2327, 0.4566], ["Ga", 0.0235, 0.5006, 0.4629], ["Ga", 0.2284, 0.7459, 0.4542], ["Ga", 0.5447, 0.0104, 0.4692], ["Ga", 0.7328, 0.2475, 0.4578], ["Ga", 0.515, 0.5062, 0.46], ["Ga", 0.7293, 0.7433, 0.4621], ["P", 0.1196, 0.3675, 0.4124], ["As", 0.3857, 0.1159, 0.4199], ["P", 0.1139, 0.8845, 0.4149], ["As", 0.3775, 0.6275, 0.4153], ["P", 0.6197, 0.3749, 0.4131], ["As", 0.8725, 0.1316, 0.4125], ["P", 0.6272, 0.8773, 0.4146], ["As", 0.8762, 0.6221, 0.4201], ["Ga", 0.0022, 0.2499, 0.3658], ["Ga", 0.2495, 0.0014, 0.3699], ["Ga", 0.999, 0.7477, 0.3696], ["Ga", 0.2456, 0.4993, 0.3693], ["Ga", 0.4985, 0.2451, 0.3688], ["Ga", 0.7465, 0.9988, 0.368], ["Ga", 0.505, 0.752, 0.3685], ["Ga", 0.7491, 0.5021, 0.3696], ["P", 0.125, 0.125, 0.3221], ["As", 0.375, 0.375, 0.3221], ["P", 0.125, 0.625, 0.3221], ["As", 0.375, 0.875, 0.3221], ["P", 0.625, 0.125, 0.3221], ["As", 0.875, 0.375, 0.3221], ["P", 0.625, 0.625, 0.3221], ["As", 0.875, 0.875, 0.3221], ["Ga", 0.0044, 0.0, 0.276], ["Ga", 0.2456, 0.25, 0.276], ["Ga", 0.0044, 0.5, 0.276], ["Ga", 0.2456, 0.75, 0.276], ["Ga", 0.5044, 0.0, 0.276], ["Ga", 0.7456, 0.25, 0.276], ["Ga", 0.5044, 0.5, 0.276], ["Ga", 0.7456, 0.75, 0.276], ["P", 0.125, 0.375, 0.23], ["As", 0.375, 0.125, 0.23], ["P", 0.125, 0.875, 0.23], ["As", 0.375, 0.625, 0.23], ["P", 0.625, 0.375, 0.23], ["As", 0.875, 0.125, 0.23], ["P", 0.625, 0.875, 0.23], ["As", 0.875, 0.625, 0.23], ["Ga", 0.0044, 0.25, 0.184], ["Ga", 0.2456, 0.0, 0.184], ["Ga", 0.0044, 0.75, 0.184], ["Ga", 0.2456, 0.5, 0.184], ["Ga", 0.5044, 0.25, 0.184], ["Ga", 0.7456, 0.0, 0.184], ["Ga", 0.5044, 0.75, 0.184], ["Ga", 0.7456, 0.5, 0.184], ["P", 0.125, 0.125, 0.138], ["As", 0.375, 0.375, 0.138], ["P", 0.125, 0.625, 0.138], ["As", 0.375, 0.875, 0.138], ["P", 0.625, 0.125, 0.138], ["As", 0.875, 0.375, 0.138], ["P", 0.625, 0.625, 0.138], ["As", 0.875, 0.875, 0.138], ["Ga", 0.0034, 0.0016, 0.0936], ["Ga", 0.2466, 0.2492, 0.092], ["Ga", 0.0083, 0.4953, 0.0896], ["Ga", 0.2474, 0.749, 0.0902], ["Ga", 0.5032, 0.9995, 0.0913], ["Ga", 0.7451, 0.2519, 0.0909], ["Ga", 0.5019, 0.5038, 0.0918], ["Ga", 0.7524, 0.743, 0.0914], ["P", 0.1378, 0.376, 0.0429], ["As", 0.3701, 0.1233, 0.045], ["P", 0.128, 0.8859, 0.0472], ["As", 0.3711, 0.6172, 0.0421], ["P", 0.6278, 0.3869, 0.0455], ["As", 0.8741, 0.1216, 0.0464], ["P", 0.629, 0.871, 0.0479], ["As", 0.8757, 0.6147, 0.0412], ["Ga", 0.018, 0.2381, 0.0044], ["Ga", 0.2186, 0.0284, 0.9972], ["Ga", 0.0002, 0.7651, 0.0056], ["Ga", 0.2777, 0.4718, 0.9893], ["Ga", 0.4925, 0.268, 0.0063], ["Ga", 0.7641, 0.9761, 0.0027], ["Ga", 0.5177, 0.7381, 0.0037], ["Ga", 0.7216, 0.5188, 0.9917], ["O", 0.1565, 0.3315, 0.7602], ["O", 0.0208, 0.9497, 0.9182], ["Hf", 0.124, 0.8026, 0.9023], ["O", 0.1688, 0.0803, 0.6524], ["Hf", 0.7973, 0.937, 0.6523], ["Hf", 0.5037, 0.2344, 0.8235], ["O", 0.9863, 0.4832, 0.8944], ["O", 0.9248, 0.7751, 0.7738], ["O", 0.978, 0.7249, 0.5365], ["O", 0.643, 0.8742, 0.6831], ["Hf", 0.7793, 0.6188, 0.6303], ["Hf", 0.2495, 0.0258, 0.7958], ["O", 0.8831, 0.5108, 0.7389], ["Hf", 0.8774, 0.3486, 0.9108], ["Si", 0.0947, 0.3067, 0.8076], ["O", 0.4176, 0.9066, 0.817], ["Hf", 0.2632, 0.722, 0.7234], ["O", 0.4994, 0.9597, 0.9022], ["O", 0.2326, 0.8329, 0.7767], ["Hf", 0.2619, 0.4319, 0.7222], ["O", 0.1409, 0.4214, 0.8374], ["O", 0.2369, 0.5218, 0.5757], ["Hf", 0.7888, 0.1421, 0.5467], ["O", 0.3899, 0.1334, 0.7936], ["Si", 0.1513, 0.1671, 0.6969], ["O", 0.1467, 0.5753, 0.7387], ["O", 0.6643, 0.4941, 0.6631], ["O", 0.2134, 0.2503, 0.5783], ["O", 0.7572, 0.3224, 0.7364], ["Hf", 0.1129, 0.894, 0.6466], ["Hf", 0.101, 0.115, 0.5585], ["O", 0.1568, 0.6563, 0.8567], ["O", 0.9278, 0.0259, 0.5164], ["O", 0.5054, 0.7016, 0.8434], ["O", 0.0924, 0.747, 0.6887], ["O", 0.3187, 0.7937, 0.8969], ["O", 0.4809, 0.2291, 0.8887], ["Si", 0.3832, 0.8977, 0.9277], ["Hf", 0.6466, 0.74, 0.7316], ["O", 0.8019, 0.6968, 0.6951], ["O", 0.847, 0.1003, 0.7766], ["O", 0.4013, 0.3628, 0.9694], ["Hf", 0.6024, 0.4059, 0.7178], ["O", 0.4294, 0.4222, 0.7443], ["Hf", 0.8151, 0.4435, 0.7905], ["O", 0.1985, 0.75, 0.5978], ["O", 0.0464, 0.9555, 0.586], ["O", 0.4651, 0.764, 0.7211], ["O", 0.912, 0.3217, 0.9703], ["O", 0.8615, 0.786, 0.6151], ["O", 0.9416, 0.3189, 0.8083], ["O", 0.7459, 0.478, 0.9309], ["O", 0.4699, 0.502, 0.5995], ["O", 0.6444, 0.6973, 0.5989], ["O", 0.8105, 0.303, 0.5071], ["Hf", 0.8865, 0.865, 0.5545], ["Hf", 0.8422, 0.732, 0.8287], ["Hf", 0.8802, 0.3992, 0.5635], ["O", 0.7361, 0.5706, 0.8379], ["O", 0.5895, 0.1717, 0.9737], ["O", 0.2783, 0.868, 0.682], ["Hf", 0.3235, 0.7511, 0.8284], ["O", 0.0996, 0.7328, 0.9589], ["Hf", 0.827, 0.1169, 0.8397], ["O", 0.8646, 0.8468, 0.9822], ["O", 0.543, 0.2984, 0.6723], ["O", 0.9484, 0.7477, 0.8823], ["O", 0.1322, 0.1235, 0.4907], ["O", 0.2514, 0.274, 0.6815], ["O", 0.1086, 0.1325, 0.9706], ["Hf", 0.1252, 0.1063, 0.8963], ["O", 0.4271, 0.8454, 0.9735], ["O", 0.9571, 0.574, 0.8169], ["Hf", 0.3427, 0.6347, 0.6138], ["O", 0.4668, 0.9374, 0.514], ["O", 0.2813, 0.0246, 0.579], ["O", 0.6614, 0.1194, 0.4929], ["O", 0.4443, 0.0627, 0.6569], ["O", 0.916, 0.5097, 0.6135], ["Hf", 0.3397, 0.3823, 0.5527], ["O", 0.3141, 0.5792, 0.6775], ["Hf", 0.3295, 0.1586, 0.6233], ["O", 0.9616, 0.9489, 0.6756], ["Hf", 0.1292, 0.6494, 0.5418], ["O", 0.4482, 0.2672, 0.589], ["O", 0.6834, 0.8116, 0.791], ["O", 0.1341, 0.1715, 0.8241], ["Si", 0.0627, 0.5387, 0.8534], ["O", 0.9593, 0.1837, 0.8855], ["O", 0.4865, 0.4542, 0.5168], ["Hf", 0.4918, 0.519, 0.8087], ["O", 0.741, 0.0087, 0.9406], ["O", 0.6141, 0.6402, 0.9664], ["O", 0.7802, 0.0008, 0.589], ["O", 0.5059, 0.4987, 0.881], ["O", 0.251, 0.4984, 0.9307], ["O", 0.148, 0.6095, 0.4756], ["Hf", 0.3528, 0.8667, 0.5536], ["O", 0.6313, 0.0731, 0.8389], ["Hf", 0.8552, 0.18, 0.7196], ["Hf", 0.5807, 0.8846, 0.8412], ["O", 0.6192, 0.5712, 0.7555], ["O", 0.6223, 0.6254, 0.4838], ["O", 0.7585, 0.8258, 0.5122], ["O", 0.4134, 0.6874, 0.5496], ["O", 0.7283, 0.2607, 0.5907], ["O", 0.7597, 0.0977, 0.6774], ["O", 0.1815, 0.9607, 0.8553], ["O", 0.2371, 0.2398, 0.9019], ["O", 0.7374, 0.2384, 0.8844], ["Hf", 0.8556, 0.8822, 0.9161], ["O", 0.9552, 0.2223, 0.5691], ["O", 0.2247, 0.8006, 0.5126], ["O", 0.4262, 0.8108, 0.6159], ["O", 0.6168, 0.3679, 0.7985], ["O", 0.285, 0.3405, 0.4954], ["O", 0.3886, 0.3747, 0.8301], ["Hf", 0.5752, 0.6045, 0.5497], ["O", 0.8381, 0.9453, 0.8515], ["O", 0.1848, 0.0814, 0.7382], ["O", 0.3498, 0.6184, 0.7848], ["O", 0.7046, 0.7786, 0.8844], ["O", 0.0013, 0.4807, 0.5236], ["O", 0.2677, 0.9859, 0.9389], ["Hf", 0.5951, 0.3643, 0.615], ["Hf", 0.35, 0.3741, 0.9009], ["Hf", 0.6099, 0.123, 0.9144], ["O", 0.7117, 0.4863, 0.5725], ["Hf", 0.4592, 0.8942, 0.6705], ["O", 0.0168, 0.2193, 0.6979], ["Hf", 0.6389, 0.6018, 0.8977], ["Hf", 0.9753, 0.6605, 0.7295]]}, "definitions": "The barrier for holes is the channel's valence edge less the insulator's, and that for electrons is the insulator's conduction edge less the channel's. By our own rule, the glass's valence edge passes over one filled level for every 20 anions, which in oxides usually puts it 0.2 to 0.7 eV under the highest, and with nitrogen can put it further. Its conduction edge passes over up to as many empty levels that are spread over fewer than ten atoms.", "run_times": ["r²SCAN and HSE06 on the channel's crystal in our DFT code (8 atoms): 49 s on 16 vCPUs (AMD EPYC).", "melt, quench and vibrations of the glass with PET-MAD, 6 runs (99 atoms): 1,576 to 2,757 s each on 4 vCPUs (AMD EPYC).", "r²SCAN relaxation of the glass in our DFT code, 6 runs (99 atoms): 158 to 299 s each on 16 vCPUs (AMD EPYC, Intel Xeon).", "levels of the glass in our DFT code, once with HSE06 and twice with dielectric-dependent PBE0, 6 runs (99 atoms): 419 to 753 s each on 16 vCPUs (AMD EPYC, Intel Xeon).", "melt and quench of the insulator on the channel with PET-MAD, 10 runs (220 atoms): 624 to 1,496 s each on 16 vCPUs (AMD EPYC, Intel Xeon).", "r²SCAN relaxation of the stack in our DFT code, 10 runs (220 atoms): 265 to 751 s each on 16 vCPUs (AMD EPYC, Intel Xeon)."]}